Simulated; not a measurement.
{"material": "amorphous Sn₀.₈Zr₀.₂O₂ on monolayer MoSe₂", "family": "amorphous insulators on monolayer channels", "design": {"channel": "MoSe2", "host": "Sn", "guest": "Zr", "share": 0.2, "nitrogen": 0}, "what": "one cell of amorphous Sn₀.₈Zr₀.₂O₂", "formula": "Sn28Zr7O70", "method": "Quenched from the melt with the learned potential PET-MAD, which also gave the vibrations, and relaxed with its cell in r²SCAN (our DFT code). The gap with vibrations is from one snapshot, so its difference from the gap at rest is noisy. A gap is at Γ. It passes over one filled level for every 20 anions, and up to as many empty ones that are spread over fewer than ten atoms. The optical permittivity is from r²SCAN in VASP.", "check_against_measurements": {"summary": "This method failed its check, against 20 barriers for holes by photoemission on MoS₂ and WS₂ of one or more layers. A change of insulator was 1.31 eV off (root mean square), where 0.5 was allowed and predicting no change gives 1.28. The values were 1.0 eV off, and the worst, one each of TiO₂ and ZnO, 2.5 eV. Three changes of channel on silica were 0.95 eV off, against 0.57. Six conduction edges by internal photoemission were from 0.4 eV too low to 1.4 eV too high. These figures are from before hydrogen was tethered to the anions in the melt. The channel's gap, which the barrier for electrons subtracts, is unchecked, as are the density, the permittivity and the bonds.", "properties": {}}, "caveats": ["By our own rule, a cell is partly crystallised if its cations' strongest Bragg peak is over half a perfect crystal's. Glassy ones have 0.15 to 0.4 of it, and some lie between.", "The hybrid's gaps of these glasses can miss those of real films by about 2 eV either way. Silica's is 9.9 eV against a measured 8.9 (Afanas'ev and Stesmans, 2000)."], "quench_ps": 14.4, "partly_crystallised": false, "density_g_cm3": 5.963, "optical_permittivity_zz": 4.021, "gap_ev": {"r2scan": 2.125, "hse06": 3.123, "dielectric_dependent_pbe0": 3.848, "dielectric_dependent_pbe0_with_vibrations": 3.67}, "cations": {"Sn": {"anions_around": 5.786, "median_bond_angstrom": 2.065}, "Zr": {"anions_around": 6.857, "median_bond_angstrom": 2.127}}, "largest_force_left_ev_angstrom": 0.025, "structure_from_learned_potential": {"lattice_angstrom": [[11.302, 0.0, 0.0], [0.0, 11.302, 0.0], [0.0, 0.0, 11.302]], "sites_fractional": [["O", 0.6014, 0.8528, 0.4266], ["O", 0.1583, 0.0624, 0.9833], ["O", 0.7215, 0.9214, 0.9], ["O", 0.441, 0.4708, 0.9069], ["O", 0.9806, 0.5586, 0.1187], ["O", 0.3835, 0.9735, 0.6107], ["O", 0.9926, 0.9858, 0.7825], ["Zr", 0.8869, 0.9186, 0.2156], ["Sn", 0.3579, 0.1992, 0.1852], ["O", 0.385, 0.364, 0.2405], ["Sn", 0.9195, 0.6483, 0.8312], ["O", 0.6076, 0.6499, 0.8963], ["O", 0.8352, 0.7678, 0.322], ["Zr", 0.0117, 0.3801, 0.3569], ["Zr", 0.71, 0.487, 0.9591], ["O", 0.8097, 0.7715, 0.7612], ["Sn", 0.2039, 0.1, 0.4053], ["O", 0.8163, 0.6448, 0.9831], ["O", 0.9441, 0.7734, 0.1373], ["O", 0.1819, 0.1073, 0.7434], ["Sn", 0.0494, 0.1346, 0.6363], ["Sn", 0.4303, 0.9904, 0.9667], ["Sn", 0.8255, 0.2891, 0.7842], ["O", 0.7531, 0.6629, 0.5425], ["O", 0.6066, 0.1169, 0.5037], ["O", 0.4062, 0.6321, 0.1165], ["Sn", 0.1328, 0.9152, 0.8733], ["O", 0.7633, 0.46, 0.1456], ["O", 0.0094, 0.3206, 0.1777], ["O", 0.6964, 0.2849, 0.3643], ["Sn", 0.3067, 0.5179, 0.2079], ["O", 0.9201, 0.0207, 0.0531], ["O", 0.7994, 0.1862, 0.1283], ["O", 0.0591, 0.9836, 0.223], ["Zr", 0.0406, 0.1418, 0.1104], ["O", 0.3341, 0.2693, 0.0202], ["Sn", 0.7891, 0.1585, 0.469], ["O", 0.9344, 0.8085, 0.5423], ["O", 0.2425, 0.5067, 0.6154], ["Sn", 0.4359, 0.6522, 0.9529], ["O", 0.4972, 0.37, 0.501], ["O", 0.8758, 0.0976, 0.6172], ["O", 0.2842, 0.7492, 0.5419], ["Zr", 0.8313, 0.6267, 0.1997], ["Sn", 0.9283, 0.6161, 0.5101], ["Sn", 0.5205, 0.2375, 0.3961], ["Sn", 0.7454, 0.0652, 0.011], ["O", 0.5979, 0.3576, 0.0401], ["O", 0.3913, 0.1304, 0.8611], ["O", 0.8558, 0.3756, 0.9412], ["Zr", 0.4922, 0.2807, 0.9148], ["O", 0.1391, 0.2295, 0.5058], ["Sn", 0.7723, 0.8435, 0.4666], ["Sn", 0.5937, 0.3702, 0.645], ["O", 0.0423, 0.752, 0.9092], ["O", 0.0085, 0.4486, 0.5326], ["O", 0.3427, 0.6583, 0.8006], ["O", 0.752, 0.2987, 0.6144], ["O", 0.3206, 0.9018, 0.8563], ["O", 0.1885, 0.7226, 0.2272], ["O", 0.1956, 0.8391, 0.034], ["O", 0.5266, 0.7936, 0.6816], ["Sn", 0.03, 0.42, 0.0252], ["Sn", 0.0974, 0.69, 0.0765], ["O", 0.3568, 0.0166, 0.1306], ["O", 0.8192, 0.9998, 0.3797], ["O", 0.0889, 0.6779, 0.449], ["O", 0.0782, 0.2614, 0.9691], ["O", 0.5415, 0.1959, 0.2209], ["O", 0.7122, 0.9308, 0.62], ["Sn", 0.3468, 0.8173, 0.6981], ["Zr", 0.6616, 0.6713, 0.7012], ["O", 0.1708, 0.4699, 0.3364], ["O", 0.9927, 0.2908, 0.7229], ["O", 0.372, 0.1474, 0.3692], ["O", 0.0929, 0.0051, 0.5162], ["O", 0.655, 0.346, 0.8229], ["O", 0.7236, 0.9248, 0.1277], ["Sn", 0.3652, 0.4794, 0.7446], ["O", 0.5036, 0.8295, 0.9907], ["O", 0.2496, 0.9319, 0.369], ["Sn", 0.6875, 0.3045, 0.1855], ["O", 0.6697, 0.6772, 0.1477], ["Sn", 0.2245, 0.2051, 0.8805], ["O", 0.1658, 0.8399, 0.7088], ["O", 0.9291, 0.2315, 0.3963], ["O", 0.8943, 0.527, 0.3535], ["O", 0.448, 0.3159, 0.7345], ["O", 0.1851, 0.1679, 0.2348], ["Sn", 0.1165, 0.8324, 0.5365], ["Sn", 0.245, 0.5916, 0.4566], ["Sn", 0.5422, 0.9495, 0.555], ["Sn", 0.681, 0.7857, 0.0134], ["O", 0.1902, 0.5221, 0.064], ["Sn", 0.084, 0.4491, 0.698], ["O", 0.0336, 0.5081, 0.8668], ["O", 0.2221, 0.3716, 0.7943], ["O", 0.7758, 0.5379, 0.7767], ["O", 0.0036, 0.6164, 0.6759], ["O", 0.5351, 0.5363, 0.6746], ["Sn", 0.8239, 0.9588, 0.7541], ["O", 0.3782, 0.5911, 0.3526], ["Sn", 0.2233, 0.8965, 0.2005], ["O", 0.7915, 0.126, 0.8427], ["O", 0.5707, 0.1101, 0.9848]]}, "structure_after_r2scan": {"lattice_angstrom": [[11.559, -0.027, -0.241], [-0.027, 10.829, 0.281], [-0.241, 0.281, 11.319]], "sites_fractional": [["O", 0.5742, 0.866, 0.4199], ["O", 0.1646, 0.0599, 0.9885], ["O", 0.715, 0.9277, 0.8763], ["O", 0.4443, 0.4654, 0.896], ["O", 0.9831, 0.5449, 0.1466], ["O", 0.3657, 0.9963, 0.5992], ["O", 0.9882, 0.9733, 0.7744], ["Zr", 0.8773, 0.9293, 0.2172], ["Sn", 0.3682, 0.1832, 0.1862], ["O", 0.3879, 0.355, 0.2529], ["Sn", 0.9299, 0.6493, 0.8287], ["O", 0.6171, 0.6461, 0.8733], ["O", 0.7947, 0.7712, 0.3068], ["Zr", 0.0016, 0.396, 0.3392], ["Zr", 0.7216, 0.4843, 0.9644], ["O", 0.811, 0.7686, 0.7575], ["Sn", 0.2464, 0.0739, 0.4692], ["O", 0.831, 0.6443, 0.979], ["O", 0.9422, 0.7695, 0.1585], ["O", 0.1753, 0.0939, 0.762], ["Sn", 0.0473, 0.1256, 0.6415], ["Sn", 0.4381, 0.9836, 0.9699], ["Sn", 0.8356, 0.3199, 0.7807], ["O", 0.7356, 0.6584, 0.5403], ["O", 0.6035, 0.1351, 0.5116], ["O", 0.406, 0.6219, 0.1111], ["Sn", 0.1333, 0.9166, 0.8828], ["O", 0.7828, 0.4398, 0.1492], ["O", 0.0213, 0.3047, 0.1805], ["O", 0.6918, 0.3017, 0.3611], ["Sn", 0.3086, 0.5177, 0.2166], ["O", 0.9245, 0.022, 0.0441], ["O", 0.79, 0.1538, 0.1443], ["O", 0.0469, 0.977, 0.2336], ["Zr", 0.0545, 0.1345, 0.1104], ["O", 0.3516, 0.2643, 0.0213], ["Sn", 0.7836, 0.1742, 0.4683], ["O", 0.9064, 0.8112, 0.5301], ["O", 0.2385, 0.5151, 0.6013], ["Sn", 0.4479, 0.6411, 0.9503], ["O", 0.5097, 0.3983, 0.494], ["O", 0.8739, 0.09, 0.6062], ["O", 0.2558, 0.7599, 0.553], ["Zr", 0.8237, 0.6234, 0.1952], ["Sn", 0.9075, 0.6159, 0.5092], ["Sn", 0.5136, 0.2666, 0.3885], ["Sn", 0.7548, 0.0673, 0.9927], ["O", 0.6042, 0.357, 0.0399], ["O", 0.3938, 0.13, 0.8584], ["O", 0.8668, 0.3674, 0.9546], ["Zr", 0.5003, 0.2793, 0.9081], ["O", 0.1585, 0.215, 0.5277], ["Sn", 0.7445, 0.8477, 0.4515], ["Sn", 0.5999, 0.3814, 0.6432], ["O", 0.0389, 0.7529, 0.9276], ["O", 0.9988, 0.4539, 0.5334], ["O", 0.3509, 0.6579, 0.7958], ["O", 0.7558, 0.3134, 0.6119], ["O", 0.3204, 0.8948, 0.8675], ["O", 0.1944, 0.7234, 0.2533], ["O", 0.1911, 0.8416, 0.0562], ["O", 0.5061, 0.8169, 0.6736], ["Sn", 0.034, 0.4228, 0.0287], ["Sn", 0.092, 0.6942, 0.1041], ["O", 0.379, 0.0004, 0.1319], ["O", 0.7988, 0.012, 0.3738], ["O", 0.0635, 0.6875, 0.4452], ["O", 0.098, 0.2696, 0.9748], ["O", 0.5432, 0.1881, 0.2293], ["O", 0.6954, 0.9135, 0.6172], ["Sn", 0.3328, 0.8263, 0.7025], ["Zr", 0.6505, 0.6987, 0.6901], ["O", 0.1636, 0.4735, 0.3354], ["O", 0.9975, 0.2889, 0.7222], ["O", 0.3841, 0.1448, 0.3845], ["O", 0.0976, 0.9876, 0.534], ["O", 0.659, 0.3496, 0.8242], ["O", 0.731, 0.9091, 0.1036], ["Sn", 0.369, 0.4843, 0.7263], ["O", 0.516, 0.8185, 0.978], ["O", 0.2722, 0.9279, 0.3772], ["Sn", 0.6897, 0.2868, 0.1851], ["O", 0.6643, 0.6344, 0.1031], ["Sn", 0.2323, 0.2069, 0.8856], ["O", 0.1607, 0.8275, 0.7335], ["O", 0.9273, 0.2463, 0.4056], ["O", 0.8756, 0.5321, 0.3545], ["O", 0.4552, 0.3187, 0.7218], ["O", 0.2074, 0.1256, 0.2152], ["Sn", 0.0813, 0.8091, 0.5749], ["Sn", 0.2264, 0.6243, 0.4334], ["Sn", 0.5266, 0.9672, 0.5455], ["Sn", 0.69, 0.7787, 0.9884], ["O", 0.1847, 0.5297, 0.075], ["Sn", 0.0931, 0.4512, 0.6895], ["O", 0.0409, 0.5039, 0.859], ["O", 0.232, 0.3724, 0.7866], ["O", 0.8031, 0.5192, 0.774], ["O", 0.0105, 0.6394, 0.6693], ["O", 0.5373, 0.552, 0.6691], ["Sn", 0.8203, 0.9655, 0.7401], ["O", 0.3722, 0.5904, 0.3637], ["Sn", 0.2236, 0.9172, 0.2134], ["O", 0.8016, 0.139, 0.8299], ["O", 0.5804, 0.1062, 0.9791]]}, "run_times": ["r²SCAN and HSE06 on the channel in our DFT code, 2 runs (3 to 12 atoms): 10 to 58 s each on 16 vCPUs (AMD EPYC).", "melt, quench and vibrations of the glass with PET-MAD, 6 runs (105 atoms): 1,659 to 2,196 s each on 4 vCPUs (AMD EPYC).", "r²SCAN relaxation of the glass in our DFT code, 6 runs (105 atoms): 96 to 334 s each on 16 vCPUs (AMD EPYC, Intel Xeon).", "levels of the glass in our DFT code, once with HSE06 and twice with dielectric-dependent PBE0, 6 runs (105 atoms): 301 to 720 s each on 16 vCPUs (AMD EPYC, Intel Xeon).", "melt and quench of the film with PET-MAD, 16 runs (147 atoms): 1,055 to 3,185 s each on 4 vCPUs (AMD EPYC, Intel Xeon).", "relaxation of the sheet on the film with PET-MAD and D3, 16 runs (183 atoms): 414 to 853 s each on 4 vCPUs (AMD EPYC).", "r²SCAN+rVV10 relaxation of the stack in our DFT code, 16 runs (183 atoms): 95 to 271 s each on 16 vCPUs (AMD EPYC, Intel Xeon)."]}